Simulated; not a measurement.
{"material": "amorphous Sb₁₇Ge₅Se₇₈", "nominal_atomic_percent": {"Ge": 5.0, "Sb": 17.0, "Se": 78.0}, "how_its_cells_were_made": "A learned potential (a NEP) cooled 6 melts of about 100 atoms (starting temperature 1200 K) at 0.7 K/ps, under 0.3 GPa, and another, PET-MAD, annealed them. VASP, in r²SCAN+rVV10 without spin, then relaxed each glass's atoms and volume at 0 K. The melts were cooled under a load, which was chosen to bring six trial glasses near their measured densities. So fast a quench leaves more disorder than a real glass has, and the composition may really crystallise or unmix.", "cell": "Number 5 of 6. One cell's values scatter about the glass's.", "atoms_in_the_cell": {"Ge": 5, "Sb": 18, "Se": 80}, "structure": {"method": "A learned potential's quench, last relaxed in r²SCAN+rVV10 by our DFT code.", "cubic_cell_side_angstrom": 14.718, "positions_angstrom": {"Ge": [[0.1, 12.73, 6.44], [1.65, 1.63, 13.29], [4.34, 8.8, 6.44], [6.22, 4.52, 12.13], [7.41, 6.58, 14.2]], "Sb": [[13.65, 10.3, 4.5], [10.38, 11.45, 10.0], [6.9, 14.14, 8.81], [13.92, 6.39, 14.04], [7.97, 13.77, 0.91], [6.91, 7.16, 8.5], [3.71, 2.91, 2.43], [7.03, 12.22, 11.94], [0.0, 1.0, 8.51], [10.51, 8.85, 7.04], [2.0, 1.53, 5.6], [6.39, 2.37, 6.68], [11.38, 7.03, 3.79], [8.08, 5.29, 5.06], [2.3, 8.28, 12.5], [8.74, 3.53, 9.8], [12.17, 11.64, 0.74], [14.33, 10.85, 12.22]], "Se": [[14.18, 2.59, 13.34], [10.0, 10.41, 1.36], [0.34, 4.81, 10.63], [12.67, 2.44, 9.26], [8.45, 14.17, 10.96], [2.32, 5.07, 2.89], [1.73, 6.08, 13.78], [1.36, 8.33, 4.45], [3.34, 8.21, 1.54], [5.66, 5.01, 14.45], [4.32, 13.09, 14.01], [10.68, 7.67, 13.79], [4.96, 13.07, 2.67], [14.23, 13.65, 10.04], [5.49, 9.49, 13.38], [9.3, 6.55, 7.61], [7.31, 2.46, 11.77], [1.97, 8.97, 6.65], [11.17, 0.75, 9.99], [8.39, 2.58, 0.21], [14.63, 8.37, 11.46], [11.3, 0.58, 0.07], [10.27, 14.43, 1.98], [4.93, 0.35, 4.07], [13.57, 0.02, 6.37], [4.19, 6.55, 2.91], [0.7, 10.61, 14.65], [9.81, 13.16, 6.37], [8.87, 1.69, 8.02], [12.67, 14.54, 11.57], [9.53, 6.09, 0.46], [7.51, 6.5, 11.82], [4.24, 10.9, 0.12], [0.81, 12.15, 4.22], [5.0, 10.18, 8.28], [2.79, 3.56, 10.13], [1.93, 13.08, 7.89], [5.12, 12.76, 10.32], [3.51, 2.34, 14.49], [13.74, 9.6, 1.24], [8.29, 10.17, 10.83], [2.56, 13.14, 12.43], [2.56, 1.36, 11.03], [0.89, 14.12, 13.76], [6.96, 0.14, 5.27], [2.54, 9.87, 3.09], [13.28, 3.9, 5.97], [10.05, 11.9, 4.35], [4.02, 3.16, 5.46], [7.89, 2.35, 2.52], [7.16, 12.38, 2.95], [5.19, 6.58, 6.6], [0.31, 6.08, 8.67], [11.02, 6.66, 11.72], [7.15, 8.8, 0.22], [5.14, 1.34, 8.71], [6.78, 4.41, 2.9], [3.29, 14.0, 6.02], [5.29, 9.86, 4.53], [3.03, 9.62, 9.44], [13.86, 3.92, 3.75], [12.74, 5.02, 11.97], [13.69, 6.17, 2.91], [3.53, 7.41, 10.35], [7.5, 9.37, 5.28], [11.9, 10.6, 12.9], [8.85, 11.66, 14.39], [11.51, 9.16, 9.37], [14.07, 4.02, 0.49], [3.85, 4.78, 11.83], [10.7, 2.87, 0.17], [6.47, 4.63, 9.01], [7.98, 7.6, 3.8], [1.81, 1.23, 3.0], [12.52, 7.45, 6.13], [12.28, 12.48, 3.77], [13.56, 10.82, 7.05], [8.83, 11.62, 7.86], [0.65, 4.5, 6.98], [10.42, 4.66, 4.07]]}}, "density": {"method": "The volume that VASP's r²SCAN+rVV10 gave after the learned potential's quench.", "known_error": "It was about 4% under the measured density in 32 chalcogenide glasses and films.", "g_per_cm3": 4.62}, "thermal_conductivity": {"method": "Calculated by the harmonic theory of Allen and Feldman, in r²SCAN+rVV10 without spin, by our plane-wave PAW DFT code. That relaxed the cell's atoms again at its volume, to 0.003 eV/Å, and found its force constants by perturbation theory, at 300 eV and Γ. They were interpolated to 4×4×4 wavevectors, with the long-ranged forces of the Born charges. A mode's diffusivity sums its couplings to the others by the heat flux, and we gave that sum's delta function a Gaussian's standard deviation of 0.33 meV, which is four spacings of the lower half of the modes. The modes have Bose–Einstein statistics, and the structure is frozen at every temperature. Anharmonicity, the long free paths of sound waves, any electrons' heat and a film's interfaces are left out.", "known_error": "It usually reads low, and it failed its check on changes. For about 35 chalcogenide glasses and films at room temperature, it gave a median of about 0.75 of the measured value, and 0.6 to 1.15 for eight in ten. Most bulk selenides read about 0.7, as did Ge₂Sb₂Te₅, the best-measured film, while one laboratory's films and two Te-rich glasses mostly read high. It followed the changes among bulk Ge–Ga–Se glasses, but among like tellurides it did worse than assuming none. Other temperatures are unchecked, and many such glasses soften or crystallise below 600 K.", "cautions": ["Some of these results are doubtful; see the notes after them."], "at_300_k_w_per_m_k": 0.149, "along_x_y_and_z_at_300_k_w_per_m_k": [0.153, 0.146, 0.148], "by_temperature_w_per_m_k": {"100 K": 0.137, "150 K": 0.144, "200 K": 0.147, "250 K": 0.148, "300 K": 0.149, "400 K": 0.15, "500 K": 0.15, "600 K": 0.15}, "notes_on_the_results": {"cautions": ["In this cell, some interpolated modes away from Γ are imaginary, and are left out."]}}, "run_times": ["r²SCAN+rVV10 relaxation, perturbation theory with a field and Allen–Feldman sums in our DFT code (103 atoms): 3,326 s on 16 vCPUs (AMD EPYC)."]}